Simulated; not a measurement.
{"formula": "ZnSnAs2", "space_group": "I-42d", "property": "the gap, split-off energies, and Rashba and valley splittings of an insulator", "method": {"name": "a study of the band edges with spin–orbit coupling, starting from the crystal as relaxed in r²SCAN+rVV10", "program": "dft", "settings": {"functional": "r2SCAN"}, "run_in": "r²SCAN with spin–orbit coupling", "as_run": ["The DFT code calculated the crystal again in r²SCAN with spin–orbit coupling, self-consistently and with no atom moved."], "in_general": "The DFT code finds the band edges self-consistently with spin–orbit coupling, on the ground state's structure. A Rashba or other linear coefficient is half the slope at which the spins' branches part, from where time reversal joins them. In r²SCAN, split-off energies lie typically 5% under the measurements in Carrier and Wei (arXiv:cond-mat/0403409). One giant Rashba splitting matches Sakano's photoemission (arXiv:1205.3005). The gaps are too narrow. The DFT code gives the levels and spins. Our own scripts take their differences and slopes, and take the crystal field out of a split-off energy by Hopfield's model."}, "notes": ["The DFT code calculated the crystal again in r²SCAN with spin–orbit coupling, self-consistently and with no atom moved."], "structure": {"cell": {"a": 5.84, "c": 11.715}, "sites": [["Zn", "4a", 0, 0, 0], ["Sn", "4b", 0, 0, 0.5], ["As", "8d", 0.2262, 0.25, 0.125]], "relaxed_in": "r²SCAN+rVV10", "starting_structure": "a measured one from the Crystallography Open Database"}, "values": {"band_gap_with_spin–orbit_coupling_in_r²SCAN_in_eV": 0.29, "split-off_energy_of_the_valence_edge_in_r²SCAN_in_eV": 0.312, "spin_splitting_at_the_valence_edge_in_r²SCAN_in_meV": 0, "linear_coefficient_of_the_valence_edge's_spin_splitting_in_r²SCAN_in_eV_Å": null, "share_of_Rashba's_pattern_in_the_valence_edge's_spins_in_r²SCAN_in_%": null, "share_of_the_valence_edge's_spins_on_one_axis_in_r²SCAN_in_%": null, "overall_share_of_the_valence_edge's_spins_on_one_axis_in_r²SCAN_in_%": null, "split-off_energy_of_the_conduction_edge_in_r²SCAN_in_eV": null, "spin_splitting_at_the_conduction_edge_in_r²SCAN_in_meV": 0, "linear_coefficient_of_the_conduction_edge's_spin_splitting_in_r²SCAN_in_eV_Å": 0.18, "share_of_Rashba's_pattern_in_the_conduction_edge's_spins_in_r²SCAN_in_%": 0, "share_of_the_conduction_edge's_spins_on_one_axis_in_r²SCAN_in_%": 50, "overall_share_of_the_conduction_edge's_spins_on_one_axis_in_r²SCAN_in_%": 50, "valley_splitting_of_the_valence_edge_in_r²SCAN_in_meV": 0}, "notes_on_the_results": {"notes": ["Band gap with the coupling: 0.29 eV, direct, at Γ, against 0.39 eV without it.", "Without the coupling, the valence edge at Γ has three levels within 1.8 meV. With it, the second pair of levels there lies 1.2 meV lower than the first, and the third 312 meV lower. That fits one threefold level which the crystal field has split, with a split-off energy of 312 meV, though the levels' orbitals weren't examined.", "Without the coupling, the conduction edge isn't a threefold level that lies clear of the other bands, so it gets no split-off energy.", "Spins at the valence edge: the band's two branches lie within 1 meV of each other. At Γ the level is fourfold, or nearly, so no one linear coefficient describes it.", "Spins at the conduction edge: the band's two branches lie within 1 meV of each other. Near Γ they part by 2αk, with a linear coefficient α of 0.18 eV Å across [0 0 1] and next to nothing along it. The spins turn the opposite way to k as k goes round the point, in Dresselhaus's pattern. Their component along any one axis makes up at most 50% of their squared length, with each direction of k weighted by its splitting squared. By the same measure, Rashba's pattern makes up 0%."]}, "run_times": {"this_calculation": ["r²SCAN single point, 2 runs (8 atoms): 10 s (75 k-points) and 15 s (200 k-points) on 4 vCPUs (Intel Xeon).", "r²SCAN single point with band energies, 3 runs (8 atoms, 147 k-points): from 10 s (bands at 3 k-points) to 28 s (bands at 70 k-points) on 4 vCPUs (Intel Xeon), summing to 50 s.", "r²SCAN+SOC single point with band energies (8 atoms, 75 k-points, with a search for the band edges over many further k-points): 54 s on 16 vCPUs (Intel Xeon).", "Together these used 19 vCPU-minutes."]}}